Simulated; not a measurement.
{"formula": "Na(H3PO4)(HSO4)", "space_group": "P2_1", "property": "Seebeck coefficient against doping and temperature", "of": {"carriers": "holes"}, "method": {"name": "Boltzmann equation at a constant relaxation time, on HSE06's bands with spin–orbit coupling, as our own script fitted them to its levels and r²SCAN's", "program": "The DFT code and BoltzTraP2 26.3.1", "known_error": "In our only tests with gaps over 1 eV in r²SCAN, on three oxides and TiCoSb, whose gaps reach 2.2 eV, it fell short of all 14 measured coefficients, typically by a third. Our checks add no k-points between the lines that a note describes, so a value can occasionally be off by several times what they show, above all where many bands cross near an edge, as in a supercell."}, "notes": ["Each mass is that of one parabolic band with as many holes and the same conductivity or Seebeck coefficient.", "While one sign of carrier conducts, the coefficient depends on how the relaxation time changes with energy, and not on its length. The second set of values has scattering in proportion to the density of states, which in doped crystals missed measurements by more, nearly always falling short, and sometimes had the wrong sign.", "Doping only moves the Fermi level in the static crystal's bands, which is crude at 10²¹ per cm³. Phonon drag and polarons are left out, and whether the crystal can be so doped or so heated isn't calculated.", "The remaining notes are on the crystal's structure and ground state.", "The gap in r²SCAN+rVV10 is typically 20 to 30% too narrow, by our tests."], "caution": "Some of these results are doubtful; see the notes after them.", "structure": {"cell": {"a": 5.416, "b": 6.71, "c": 8.483, "beta": 96.43}, "sites": [["Na", "2a", 0.0133, 0, 0.4461], ["H", "2a", 0.0884, 0.6398, 0.927], ["H", "2a", 0.1552, 0.5504, 0.2476], ["H", "2a", 0.4325, 0.0427, 0.868], ["H", "2a", 0.4556, 0.516, 0.7761], ["P", "2a", 0.1235, 0.251, 0.8803], ["S", "2a", 0.4588, 0.2676, 0.3613], ["O", "2a", 0.0105, 0.6374, 0.2664], ["O", "2a", 0.0466, 0.7643, 0.9853], ["O", "2a", 0.1799, 0.4596, 0.8286], ["O", "2a", 0.2862, 0.2766, 0.4802], ["O", "2a", 0.2798, 0.7684, 0.5791], ["O", "2a", 0.3622, 0.1361, 0.9429], ["O", "2a", 0.3999, 0.0609, 0.2801], ["O", "2a", 0.3999, 0.4234, 0.2396]], "relaxed_in": "r²SCAN+rVV10", "starting_structure": "a calculated one from the Materials Project"}, "values": {"net_doping_per_cm3": [1e+18, 1e+19, 1e+20, 1e+21], "seebeck_coefficient_microvolt_per_K": {"300 K": [799, 601, 402, 204], "600 K": [834, 635, 436, 236], "900 K": [855, 657, 458, 258]}, "seebeck_coefficient_with_scattering_by_density_of_states_microvolt_per_K": {"300 K": [784, 585, 387, 194], "600 K": [854, 655, 457, 261], "900 K": [885, 686, 488, 290]}, "seebeck_coefficient_by_axis_microvolt_per_K": {"best conducting": {"300 K": [805, 607, 408, 208], "600 K": [826, 628, 429, 226], "900 K": [838, 639, 440, 238]}, "second": {"300 K": [770, 572, 373, 177], "600 K": [854, 655, 457, 263], "900 K": [903, 704, 506, 310]}, "third": {"300 K": [851, 653, 454, 252], "600 K": [876, 678, 479, 278], "900 K": [895, 696, 498, 298]}}, "conductivity_over_relaxation_time_1e18_per_ohm_m_s": {"300 K": [0.0015, 0.015, 0.15, 1.5], "600 K": [0.0011, 0.011, 0.11, 1.0], "900 K": [0.00085, 0.0085, 0.085, 0.81]}, "conductivity_over_relaxation_time_by_axis_1e18_per_ohm_m_s": {"best conducting": {"300 K": [0.0036, 0.036, 0.35, 3.5], "600 K": [0.0025, 0.025, 0.25, 2.4], "900 K": [0.0018, 0.018, 0.18, 1.7]}, "second": {"300 K": [0.00095, 0.0095, 0.094, 0.83], "600 K": [0.00064, 0.0063, 0.063, 0.6], "900 K": [0.00058, 0.0058, 0.058, 0.57]}, "third": {"300 K": [0.00013, 0.0013, 0.013, 0.14], "600 K": [0.00014, 0.0014, 0.014, 0.14], "900 K": [0.00013, 0.0013, 0.013, 0.13]}}, "fermi_level_below_the_valence_band_top_eV": {"300 K": [-0.19, -0.13, -0.07, 0.0], "600 K": [-0.42, -0.3, -0.18, -0.06], "900 K": [-0.67, -0.49, -0.31, -0.12]}, "conductivity_mass_in_electron_masses": {"300 K": [18, 18, 18, 19], "600 K": [26, 26, 26, 27], "900 K": [33, 33, 33, 35]}, "seebeck_mass_in_electron_masses": {"300 K": [11, 11, 11, 9.9], "600 K": [7.0, 7.0, 6.9, 6.5], "900 K": [5.5, 5.5, 5.5, 5.2]}, "highest_power_factor_over_relaxation_time_1e10_W_per_m_K2_s": {"300 K": 6.1, "600 K": 5.8, "900 K": 5.4}, "doping_at_that_power_factor_per_cm3": {"300 K": 1e+21, "600 K": 1e+21, "900 K": 1e+21}, "seebeck_coefficient_at_that_power_factor_microvolt_per_K": {"300 K": 204, "600 K": 236, "900 K": 258}, "gap_of_these_bands_eV": 7.85}, "ground_state": {"method": "r²SCAN+rVV10", "program": "dft", "energy_above_hull_meV_per_atom": 0, "magnetic_order": "none"}, "notes_on_the_results": {"notes": ["The holes are so heavy that they may hop rather than move in bands, which the calculation assumes.", "The bands are r²SCAN's, corrected by a fit to HSE06's own levels at 36 k-points. Near the edges the fit misses a point that is left out of it by about 2 meV, on average.", "The bands have a gap of 7.85 eV, against a gap of 6.63 eV in r²SCAN with spin–orbit coupling.", "Within 0.3 eV of their top, the valence bands have maxima at the zone-boundary point k = (0, 0, 0.5) (one valley), at the zone-boundary point k = (0, 0.5, 0.5) (one valley, 0.04 eV lower) and at Γ (one valley, 0.13 eV lower). Here k is in the reciprocal axes of the conventional cell. Valleys with a barrier of under 15 meV between them count as one. Where two bands cross, the interpolation can make the crossing look like a valley.", "The sums count the calculated bands' states within 1.2 eV of the band edges, with BoltzTraP2's limit on the Fermi function's argument (fd._FD_XMAX) set to 60. For the second set, our script finds the mean squared velocity at each energy in bins of 0.005 meV, on up to eight randomly shifted k-meshes.", "BoltzTraP2 interpolated the bands from 438 k-points that symmetry leaves distinct, and misses further points near the edges by about 1 meV. The crystal's lattice planes lie up to 8.4 Å apart, so each k-point near a band edge was put on a line of 12 across the zone, at right angles to those planes. As a check, the sums were repeated with lines of half as many, and with a Fourier series that is smoother from one line to the next, each time with other random shifts. That changes the given tables of Seebeck coefficients and conductivities by 1% or less, with a coefficient's size taken as at least 86 μV/K and at most 500.", "The values without an axis are for grains of all orientations side by side. In so low a symmetry the axes are the conductivity's principal ones, which are found anew at each doping and temperature. It can conduct under 5% as well along the third as it does at best, so the coefficient there is of little use.", "The highest power factor is sought among the dopings of 10¹⁷ to 10²¹ per cm³ that give the coefficient the carriers' own sign, and leave the Fermi level within 0.5 eV of the gap. At 300, 600 and 900 K it is still rising at one of those limits."]}, "run_times": {"this_property": ["r²SCAN single point (30 atoms, 36 k-points): 22 s on 4 vCPUs (AMD EPYC).", "r²SCAN single point (30 atoms, 126 k-points): 18 s on 16 vCPUs (AMD EPYC).", "r²SCAN single point with band energies, 2 runs (30 atoms, 36 k-points): 14 s (bands at 21 k-points) and 25 s (bands at 95 k-points) on 16 vCPUs (AMD EPYC).", "r²SCAN+SOC single point with band energies, 4 runs (30 atoms, 36 k-points): from 21 s (bands at 6 k-points) to 1.8 min (bands at 42 k-points) on 16 vCPUs (Intel Xeon), summing to 4.5 min.", "Gaussian-process model of a hybrid's correction to the bands, 3 runs: 2 s each on 4 vCPUs (AMD EPYC), summing to 6 s.", "HSE06+SOC single point with band energies, 2 runs (30 atoms, 12 k-points, light settings): 5.5 min (bands at 18 k-points) and 5.6 min (bands at 12 k-points) on 16 vCPUs (Intel Xeon).", "r²SCAN+SOC single point with band energies, 3 runs (30 atoms, 36 k-points): from 2.0 min to 3.4 min (both of those: bands at 103 k-points) on 16 vCPUs (Intel Xeon), summing to 7.5 min.", "BoltzTraP2, band interpolation and Boltzmann transport, 3 runs (30 atoms, 24 bands): from 80 s (299 irreducible k-points) to 85 s (438 irreducible k-points) on 4 vCPUs (AMD EPYC), summing to 4.1 min.", "BoltzTraP2, band interpolation and search for valleys (30 atoms, 24 bands, 134 irreducible k-points): 5 s on 4 vCPUs (AMD EPYC).", "Together these used 6.7 vCPU-hours."]}}